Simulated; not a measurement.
{"property": "core-level binding energies and their shifts (XPS)", "surface": "bare Au(111)", "species": "What this step leaves on the surface.", "step": "Dissociative adsorption, on bare Au(111): MoCl₅ dissociates at its bond to Cl", "equation": "MoCl₅ → MoCl₄* + Cl*", "notation": "A star marks what is bound to the surface.", "molecules": ["MoCl₅, molybdenum pentachloride"], "structure_from": "r²SCAN+rVV10 in our DFT code relaxed it, after a search with a learned potential. In that functional the step's energy is -1.68 eV, where a negative one is downhill. That doesn't show that the step occurs, and the product may have lower forms.", "series": ["Core levels after a step on several surfaces: MoCl₅ dissociates at its bond to Cl, changing the surface", "Core levels after a step on bare Au(111): MCl₅ dissociates at its bond to Cl, changing the central atom M", "Core levels after a step on bare Au(111): a precursor of Mo dissociates at its bond to Cl, changing the rest of the precursor"], "slab": "The slab was cut from the bulk crystal, with 4 atomic layers. The lowest 2 are held at the bulk's places. Here its cell has 64 Au, Mo and 5 Cl in all, on 1.16 nm², which makes 0.86 of the added species per nm². The slab lacks the real face's herringbone reconstruction.", "definition": "A binding energy is the energy that takes one electron out of that atom's core shell, with the other electrons relaxed and the nuclei held, as in the main line of an X-ray photoelectron spectrum (XPS). It counts from the Fermi level. For a shift from a gas, the clean face's work function is added. A shift is this line less the other, so that a positive one is a higher binding energy. Its initial-state part is the change in the depth of the shell's Kohn–Sham level without a hole, and its final-state part is the rest, which is negative where the hole is better screened. Satellites, multiplets and vibrations are left out.", "method": "Plane-wave PAW DFT in VASP 6.6.1, in r²SCAN, RPBE and PBEsol, all on that one structure, with a cutoff of 450 eV, real-space projectors, Gaussian smearing of 0.15 eV, a shifted 4×4 mesh, and the Coulomb kernel cut off across the vacuum. The PAW files are Au, Mo_sv and Cl_GW. Each energy is the difference of two self-consistent total energies, with and without the hole (ΔSCF). The hole is spherical and has no spin, and the rest of the core is frozen. The runs are spin-polarised, with a free moment. The electron goes to the Fermi level. Our own classical correction, for a charge and its mirror image with the calculated dipole, takes out the repulsion of the hole's periodic images. Charges are Bader's, from critic2, and count the hole's own. They're only a rough guide to a shift, since a hole makes its atom's basin swell, and the border between two atoms of one element moves easily. So a species' gain of Bader electrons overstates what the hole draws from the slab, most of all where its atom is bonded to the surface. A bond here is a distance within about 0.4 Å of the sum of two covalent radii.", "scale": "The calculation gives only differences, so each functional is made to match one measured line of each element, which no shift depends on: Mo 3d5/2 at 227.9 eV from the Fermi level in molybdenum (as given by the X-Ray Data Booklet); Cl 2p3/2 at 207.39 eV in HCl gas (as given by Beach, 1985); Au 4f7/2 at 84 eV from the Fermi level in gold (as given by the X-Ray Data Booklet).", "known_errors": "Our lab check was on faces of metals, clean and with atoms or small molecules. r²SCAN missed 19 measured shifts of the substrate's own top atoms by 0.07 eV on average, or 20% of their mean size (RPBE by 0.06 eV and PBEsol by 0.06 eV), and by 0.1 at most, and had the right sign in 15 of the 15 of 0.2 eV or more. It missed 34 binding energies by 0.20 eV on average, or 0.05% (RPBE by 0.26 eV and PBEsol by 0.27 eV), and by 0.7 at most. In a change of those from one species or surface to another it missed by 0.29 eV, or 23% of the changes' mean size. That met our own marks. It had no case like this one, with such a species on this sort of substrate, so these values' errors may be larger. A transition metal's own line in a compound is less sure: r²SCAN missed 6 measured shifts of Ti, Cr, Fe and Co between gases by 0.45 eV on average, or 18% (HSE06 by 0.30 eV). The scale of Mo is set in a metallic crystal, and carries over to other materials less well. On such scales r²SCAN's binding energies of gases were off from measurements by -0.1 to +0.1 eV for Sn, -1.2 to -0.3 eV for Ti, -1.1 to -0.3 eV for Cr, +0.3 to +0.4 eV for Fe and +0.2 to +0.9 eV for Co (at most 0.3%), and no other element was tested. A distance between such a line and another element's has that error too, and shifts between like compounds should be surer. On the molecules by which we chose the PAW files, r²SCAN's shifts differed on average from those of all-electron PySCF, whose whole core relaxes, by 0.17 eV for Mo (3%; 4 molecules; 0.04 eV in the final-state part alone), 0.09 eV for Cl (3%; 7 molecules; 0.03 eV in the final-state part alone) and 0.02 eV for Au (3%; 3 molecules; 0.05 eV in the final-state part alone). In tests on Al, Cu or Ru, a line moved by 0.02 eV on average and 0.07 at most with the holes twice as far apart, at the same coverage (6 holes, in PBEsol); by 0.01 eV on average and 0.02 at most with a finer k-mesh (6 holes, in PBEsol); by 0.04 eV on average and 0.14 at most with a cutoff of 600 eV and exact projectors (6 holes, in r²SCAN). At the top of a tall species the holes' distance moved one by 0.11 eV. No thicker slab of a metal was tested. No shift of a surface species from a free molecule was checked against measurements, and such a one also has the error of the face's vacuum level. The lines are for this coverage, and include the field of the species in the other cells. In three PBEsol tests outside metals, a quarter of the coverage moved a line by 0.14 to 0.37 eV, or 14 to 27% of the species' change to the vacuum level. A line also depends on its structure: bonds 0.02 Å shorter moved one molecule's Hf 4f by 0.22 eV.", "substrate": {"about": "Its own lines are of a hole in a supercell of 64 atoms of the bulk crystal, at the slab's calculated lattice. The scales' crystals have lattices of their own, so even a pure metal's line can differ a little from the one that sets its scale.", "binding_energy_eV": {"Au 4f7/2": {"r²SCAN": 83.94, "RPBE": 83.94, "PBEsol": 83.94}}, "clean_face's_work_function_eV": {"r²SCAN": 5.2, "RPBE": 4.98, "PBEsol": 5.29}, "work_function_with_the_species_in_r²SCAN_eV": 5.86}, "lines": [{"line": "Mo 3d5/2", "atom": "Mo1", "which_is": "Mo in Cl4Mo, bonded to 4 Cl, and to 2 Au of the surface", "atoms_like_it_with_itself": 1, "bond_lengths_ang": {"Cl": [2.25, 2.31, 2.43, 2.43], "surface Au": [2.64, 3.12]}, "height_over_the_clean_face's_outermost_heavy_atom_ang": 2.5, "doubt": "The atom has a moment, so its measured line is split by the hole's spin, and this is only about the mean of those parts.", "binding_energy_eV": {"r²SCAN": 228.43, "RPBE": 228.46, "PBEsol": 228.48}, "shifts": [{"from": "free Mo(CO)6's Mo bonded to 6 C", "eV": {"r²SCAN": -1.22, "RPBE": -1.27, "PBEsol": -1.02}, "initial-state_part_in_r²SCAN_eV": 1.64, "final-state_part_in_r²SCAN_eV": -2.86}], "in_r²SCAN": {"bader_charge_without_and_with_the_hole_e": [1.63, 1.32], "species'_gain_of_bader_electrons_with_the_hole": 1.13, "moment_without_and_with_the_hole_muB": [1.89, 2.56], "correction_for_the_hole's_images_already_included_eV": 0.0}}, {"line": "Cl 2p3/2", "atom": "Cl2", "which_is": "Cl, bonded to 3 Au of the surface", "atoms_like_it_with_itself": 1, "bond_lengths_ang": {"surface Au": [2.61, 2.64, 2.64]}, "height_over_the_clean_face's_outermost_heavy_atom_ang": 1.9, "binding_energy_eV": {"r²SCAN": 197.36, "RPBE": 197.47, "PBEsol": 197.53}, "shifts": [{"from": "free HCl's Cl bonded to H", "eV": {"r²SCAN": -4.84, "RPBE": -4.94, "PBEsol": -4.57}, "initial-state_part_in_r²SCAN_eV": -0.09, "final-state_part_in_r²SCAN_eV": -4.75}], "in_r²SCAN": {"bader_charge_without_and_with_the_hole_e": [-0.41, 0.03], "species'_gain_of_bader_electrons_with_the_hole": 0.63, "correction_for_the_hole's_images_already_included_eV": 0.0}}, {"line": "Cl 2p3/2", "atom": "Cl3", "which_is": "Cl in Cl4Mo, bonded to Mo, and to Au of the surface", "atoms_like_it_with_itself": 2, "bond_lengths_ang": {"Mo": [2.43], "surface Au": [2.58]}, "height_over_the_clean_face's_outermost_heavy_atom_ang": 2.5, "binding_energy_eV": {"r²SCAN": 197.56, "RPBE": 197.67, "PBEsol": 197.72}, "shifts": [{"from": "free HCl's Cl bonded to H", "eV": {"r²SCAN": -4.63, "RPBE": -4.74, "PBEsol": -4.37}, "initial-state_part_in_r²SCAN_eV": -0.36, "final-state_part_in_r²SCAN_eV": -4.27}], "in_r²SCAN": {"bader_charge_without_and_with_the_hole_e": [-0.5, 0.01], "species'_gain_of_bader_electrons_with_the_hole": 0.63, "correction_for_the_hole's_images_already_included_eV": -0.01}}, {"line": "Cl 2p3/2", "atom": "Cl4", "which_is": "Cl in Cl4Mo, bonded to Mo", "atoms_like_it_with_itself": 1, "bond_lengths_ang": {"Mo": [2.25]}, "height_over_the_clean_face's_outermost_heavy_atom_ang": 3.9, "binding_energy_eV": {"r²SCAN": 197.63, "RPBE": 197.77, "PBEsol": 197.84}, "shifts": [{"from": "free HCl's Cl bonded to H", "eV": {"r²SCAN": -4.56, "RPBE": -4.64, "PBEsol": -4.26}, "initial-state_part_in_r²SCAN_eV": -0.49, "final-state_part_in_r²SCAN_eV": -4.07}], "in_r²SCAN": {"bader_charge_without_and_with_the_hole_e": [-0.46, 0.04], "species'_gain_of_bader_electrons_with_the_hole": 0.84, "correction_for_the_hole's_images_already_included_eV": -0.04}}, {"line": "Cl 2p3/2", "atom": "Cl5", "which_is": "Cl in Cl4Mo, bonded to Mo", "atoms_like_it_with_itself": 1, "bond_lengths_ang": {"Mo": [2.31]}, "height_over_the_clean_face's_outermost_heavy_atom_ang": 2.8, "binding_energy_eV": {"r²SCAN": 197.76, "RPBE": 197.88, "PBEsol": 197.93}, "shifts": [{"from": "free HCl's Cl bonded to H", "eV": {"r²SCAN": -4.43, "RPBE": -4.54, "PBEsol": -4.16}, "initial-state_part_in_r²SCAN_eV": -0.13, "final-state_part_in_r²SCAN_eV": -4.3}], "in_r²SCAN": {"bader_charge_without_and_with_the_hole_e": [-0.47, 0.03], "species'_gain_of_bader_electrons_with_the_hole": 0.73, "correction_for_the_hole's_images_already_included_eV": -0.01}}, {"line": "Au 4f7/2", "atom": "Au6", "which_is": "surface Au bonded to 9 Au, and to Cl of the species", "atoms_like_it_with_itself": 5, "bond_lengths_ang": {"Au": "2.79 to 3.14", "species Cl": [2.61]}, "height_over_the_clean_face's_outermost_heavy_atom_ang": 0.0, "binding_energy_eV": {"r²SCAN": 83.57, "RPBE": 83.59, "PBEsol": 83.6}, "shifts": [{"from": "the substrate's own line", "eV": {"r²SCAN": -0.37, "RPBE": -0.36, "PBEsol": -0.34}, "initial-state_part_in_r²SCAN_eV": -0.36, "final-state_part_in_r²SCAN_eV": -0.01}], "in_r²SCAN": {"bader_charge_without_and_with_the_hole_e": [0.09, 0.42], "range_of_the_like_atoms'_initial-state_shifts_from_this_one_eV": [-0.03, 0.14], "correction_for_the_hole's_images_already_included_eV": 0.0}}, {"line": "Au 4f7/2", "atom": "Au7", "which_is": "surface Au bonded to 9 Au, and to Mo of the species", "atoms_like_it_with_itself": 1, "bond_lengths_ang": {"Au": "2.82 to 2.97", "species Mo": [3.12]}, "height_over_the_clean_face's_outermost_heavy_atom_ang": 0.0, "binding_energy_eV": {"r²SCAN": 83.68, "RPBE": 83.71, "PBEsol": 83.72}, "shifts": [{"from": "the substrate's own line", "eV": {"r²SCAN": -0.26, "RPBE": -0.24, "PBEsol": -0.22}, "initial-state_part_in_r²SCAN_eV": -0.25, "final-state_part_in_r²SCAN_eV": -0.01}], "in_r²SCAN": {"bader_charge_without_and_with_the_hole_e": [0.0, 0.33], "correction_for_the_hole's_images_already_included_eV": 0.0}}, {"line": "Au 4f7/2", "atom": "Au8", "which_is": "surface Au bonded to 9 Au, and to Mo of the species", "atoms_like_it_with_itself": 1, "bond_lengths_ang": {"Au": "2.78 to 2.98", "species Mo": [2.64]}, "height_over_the_clean_face's_outermost_heavy_atom_ang": 0.0, "binding_energy_eV": {"r²SCAN": 84.01, "RPBE": 84.01, "PBEsol": 84.01}, "shifts": [{"from": "the substrate's own line", "eV": {"r²SCAN": 0.07, "RPBE": 0.07, "PBEsol": 0.07}, "initial-state_part_in_r²SCAN_eV": 0.25, "final-state_part_in_r²SCAN_eV": -0.18}], "in_r²SCAN": {"bader_charge_without_and_with_the_hole_e": [-0.2, 0.1], "correction_for_the_hole's_images_already_included_eV": 0.0}}], "agreement_of_the_functionals": {"shifts_whose_sign_they_agree_on": 7, "shifts_whose_sign_they_disagree_on": 0, "other_shifts_within_0.1_eV_of_zero_in_one_or_more": 1, "their_mean_span": "0.23 eV, or 9% of the shifts' mean size"}, "clean_face's_top_atoms'_binding_energies_in_r²SCAN_eV": ["Au bonded to 9 Au, 0.0 Å deep: 83.49", "Au bonded to 12 Au, 2.4 Å deep: 83.83"], "structure": {"about": "In Å, with z along the outward normal. The atoms with lines are numbered, and the rest of the species and the slab's nearest atoms follow.", "cell_ang": [[11.597, 0.0, 0.0], [-5.799, 10.044, 0.0], [0.0, 0.0, 22.0]], "atoms": ["Mo1 0.00 0.00 0.00", "Cl2 -2.42 5.85 -0.57", "Cl3 -2.14 -1.16 0.06", "Cl4 0.84 -1.51 1.44", "Cl5 -1.10 1.99 0.38", "Au6 -2.44 4.10 -2.50", "Au7 -0.97 1.69 -2.44", "Au8 0.46 -0.80 -2.47", "Cl 2.11 1.21 0.05", "Au 1.97 1.77 -2.46", "Au -2.51 -0.79 -2.47", "Au -0.85 6.81 -2.46", "Au -4.01 6.81 -2.44", "Au -2.42 2.56 -4.83", "Au -3.94 1.71 -2.47", "Au 0.48 -2.46 -4.84", "Au -0.99 0.05 -4.84", "Au 1.92 0.04 -4.85", "Au -3.88 5.08 -4.83", "Au 0.48 2.53 -4.83", "Au -0.99 5.07 -4.84", "Au -5.36 4.21 -2.49", "Au 3.41 -0.79 -2.52", "Au 0.51 4.25 -2.52", "Au -1.02 -3.36 -2.46"]}, "run_times": ["the ground state of a slab in VASP, in PBEsol and then RPBE and then r²SCAN (70 atoms): 6,264 s on 16 vCPUs (Intel Xeon).", "a core hole of a slab in VASP, in PBEsol and then RPBE and then r²SCAN, 8 runs (70 atoms): 4,632 to 6,538 s each on 16 vCPUs (AMD EPYC, Intel Xeon)."]}